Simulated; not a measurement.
{"material": "amorphous Zn₆₅Ge₂₅Ga₁₀ oxide", "nominal_atomic_percent": {"Ga": 4.35, "Ge": 10.87, "O": 56.52, "Zn": 28.26}, "how_its_cells_were_made": "The learned potential PET-MAD-S 1.6 cooled 6 melts of about 100 atoms (starting temperature 3100 to 3500 K) at 69 to 78 K/ps, with its pressure corrected to DFT's, to 45% of their starting temperature, and then to 300 K in a few ps. VASP, in r²SCAN+rVV10 without spin, then relaxed each glass's atoms and volume at 0 K. Springs kept the hot anions from pairing. So fast a quench leaves more disorder than a real glass has, and the composition may really crystallise or unmix.", "cell": "Number 1 of 6. One cell's values scatter about the glass's.", "atoms_in_the_cell": {"Ga": 4, "Ge": 11, "O": 56, "Zn": 28}, "structure": {"method": "A learned potential's quench, last relaxed in r²SCAN+rVV10 by our DFT code.", "cubic_cell_side_angstrom": 10.671, "positions_angstrom": {"Ga": [[9.28, 6.5, 8.2], [4.14, 7.17, 1.34], [6.9, 0.88, 6.96], [8.71, 6.02, 0.98]], "Ge": [[5.15, 9.76, 9.18], [6.02, 8.93, 5.58], [9.58, 2.24, 1.92], [10.29, 8.97, 9.55], [2.47, 3.1, 5.49], [0.87, 5.87, 5.95], [6.73, 4.25, 7.47], [5.79, 10.23, 1.64], [7.39, 6.22, 5.58], [9.12, 2.55, 8.06], [4.06, 4.48, 2.88]], "O": [[8.88, 7.3, 5.58], [0.93, 10.13, 9.37], [7.95, 3.71, 8.78], [2.35, 4.7, 9.7], [6.83, 8.95, 4.07], [5.88, 7.18, 5.98], [5.47, 3.55, 3.31], [3.74, 1.91, 4.91], [0.33, 7.51, 10.19], [2.77, 1.79, 9.97], [1.98, 10.17, 4.28], [3.54, 3.88, 1.31], [5.03, 6.39, 10.66], [2.41, 7.07, 1.0], [7.09, 9.65, 6.79], [7.5, 4.7, 1.21], [1.9, 0.52, 1.8], [2.58, 4.13, 3.83], [2.01, 10.55, 7.01], [7.62, 7.54, 1.35], [5.09, 0.37, 7.95], [10.27, 8.54, 2.71], [4.54, 6.19, 2.89], [8.85, 3.13, 3.27], [10.56, 5.1, 4.68], [0.13, 2.62, 8.57], [5.97, 2.6, 7.19], [1.25, 7.4, 5.26], [5.04, 8.69, 1.93], [9.07, 9.63, 10.56], [9.67, 8.35, 8.02], [7.8, 5.82, 7.32], [8.62, 2.12, 0.44], [4.7, 0.84, 2.11], [9.76, 0.7, 2.7], [5.38, 2.93, 10.1], [7.6, 6.05, 3.79], [4.33, 9.4, 5.67], [3.55, 9.52, 9.79], [6.59, 4.55, 5.68], [8.51, 6.36, 9.84], [10.21, 5.95, 2.07], [6.1, 10.5, 10.52], [2.82, 2.53, 7.27], [0.92, 2.32, 5.18], [8.26, 1.0, 8.33], [0.12, 5.64, 7.55], [5.32, 5.04, 8.22], [8.75, 2.93, 6.43], [6.73, 1.06, 5.12], [2.89, 7.28, 8.04], [7.41, 10.58, 2.11], [0.39, 3.18, 1.59], [2.19, 4.73, 6.31], [5.88, 8.25, 8.77], [9.56, 10.58, 5.38]], "Zn": [[6.74, 7.16, 10.19], [9.64, 6.96, 3.81], [2.12, 6.66, 9.73], [3.14, 0.72, 3.3], [1.52, 4.08, 8.12], [4.77, 6.85, 7.79], [5.75, 2.69, 5.03], [0.62, 10.2, 2.85], [0.7, 0.35, 5.55], [2.35, 10.65, 0.12], [3.74, 0.51, 6.33], [2.61, 8.64, 5.25], [0.69, 4.54, 2.94], [2.32, 9.06, 8.2], [8.01, 0.51, 10.25], [1.55, 1.24, 8.39], [8.17, 0.3, 4.04], [4.38, 4.7, 10.02], [4.42, 2.33, 8.48], [7.19, 3.42, 10.57], [4.29, 2.11, 0.76], [8.98, 9.09, 6.34], [1.81, 3.26, 0.29], [9.85, 3.18, 4.95], [8.7, 9.15, 1.76], [7.27, 4.27, 3.05], [6.44, 7.4, 2.92], [0.67, 7.49, 1.5]]}}, "density": {"method": "The volume that VASP's r²SCAN+rVV10 gave after the learned potential's quench.", "known_error": "It was 4% from the measured density (root mean square) in 45 oxide glasses and dense films.", "g_per_cm3": 5.2}, "thermal_conductivity": {"method": "Calculated by the harmonic theory of Allen and Feldman, in r²SCAN+rVV10 without spin, by our plane-wave PAW DFT code. That relaxed the cell's atoms again at its volume, to 0.003 eV/Å, and found its force constants by perturbation theory, at 500 eV and Γ. They were interpolated to 4×4×4 wavevectors, with the long-ranged forces of the Born charges. A mode's diffusivity sums its couplings to the others by the heat flux, and we gave that sum's delta function a Gaussian's standard deviation of 1 meV, which is four spacings of the lower half of the modes. The modes have Bose–Einstein statistics, and the structure is frozen at every temperature. Anharmonicity, the long free paths of sound waves, any electrons' heat and a film's interfaces are left out.", "known_error": "It usually reads low, and it failed its check on films. For about 55 bulk oxide glasses at room temperature, it gave a median 0.8 of the measured value, and 0.65 to 1.1 for eight in ten. About a quarter of those were measured as diffusivities, which we multiplied by our own heat capacities. For 19 oxide and nitride films the median was 0.8 too, but that range was 0.5 to 1.6, and it predicted the changes between one laboratory's films no better than assuming none. In–Zn and In–Ga–Zn oxides read 0.45 to 0.75, and no oxide of Hf or Zr could be checked. Other temperatures are nearly unchecked, and the cold values can be much lower still, as Si₃N₄'s was at 100 K.", "at_300_k_w_per_m_k": 0.751, "along_x_y_and_z_at_300_k_w_per_m_k": [0.754, 0.747, 0.752], "by_temperature_w_per_m_k": {"100 K": 0.462, "150 K": 0.585, "200 K": 0.663, "250 K": 0.715, "300 K": 0.751, "400 K": 0.795, "500 K": 0.82, "600 K": 0.835}}, "dielectric_response": {"method": "Perturbation theory in r²SCAN+rVV10 by our DFT code, on a shifted 2×2×2 mesh, with the ions' part from the harmonic modes at Γ. One soft mode can dominate that part in a cell.", "known_error": "These weren't themselves checked against measurements. In 356 oxide cells both constants were a median 2% above those of a method in VASP, whose static constant erred by about 25% against measured oxides. That one was 1.6 to 1.8 times too high for five of nine films with much La or Zr, and only 0.4 to 0.6 of the four highest measured constants, those of Nb₂O₅, SrTa₂O₆, LaLuO₃ and a bismuth borate.", "electronic_dielectric_constant": 3.73, "static_dielectric_constant": 11.6, "mean_born_charges_e": {"Ga": 2.91, "Ge": 3.39, "O": -1.94, "Zn": 2.14}}, "run_times": ["r²SCAN+rVV10 relaxation, perturbation theory with a field and Allen–Feldman sums in our DFT code (99 atoms): 564 s on 16 vCPUs (AMD EPYC)."]}